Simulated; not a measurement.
{"formula": "Ba3CaSn2O6", "space_group": "P-3m1", "property": "Seebeck coefficient against doping and temperature", "of": {"carriers": "holes"}, "method": {"name": "Boltzmann equation at a constant relaxation time, on HSE06's bands with spin–orbit coupling, as our own script fitted them to its levels and r²SCAN's", "program": "The DFT code and BoltzTraP2 26.3.1", "known_error": "In our only tests with gaps over 1 eV in r²SCAN, on three oxides and TiCoSb, whose gaps reach 2.2 eV, it fell short of all 14 measured coefficients, typically by a third."}, "notes": ["BoltzTraP2 interpolated the bands from 97 k-points that symmetry leaves distinct, and misses further points near the edges by about 1 meV.", "Each mass is that of one parabolic band with as many holes and the same conductivity or Seebeck coefficient.", "The values without an axis are for grains of all orientations side by side.", "While one sign of carrier conducts, the coefficient depends on how the relaxation time changes with energy, and not on its length. The second set of values has scattering in proportion to the density of states, which in doped crystals missed measurements by more, nearly always falling short, and sometimes had the wrong sign.", "The highest power factor is sought among the dopings of 10¹⁷ to 10²¹ per cm³ that give the coefficient the carriers' own sign, and leave the Fermi level within 0.5 eV of the gap.", "Doping only moves the Fermi level in the static crystal's bands, which is crude at 10²¹ per cm³. Phonon drag and polarons are left out, and whether the crystal can be so doped or so heated isn't calculated.", "The remaining notes are on the crystal's structure and ground state.", "The gap in r²SCAN is typically 20 to 30% too narrow, by our tests."], "values": {"net_doping_per_cm3": [1e+18, 1e+19, 1e+20, 1e+21], "seebeck_coefficient_microvolt_per_K": {"300 K": [462, 268, 103, 26], "600 K": [557, 360, 177, 54], "900 K": [616, 419, 228, 80]}, "seebeck_coefficient_with_scattering_by_density_of_states_microvolt_per_K": {"300 K": [407, 215, 58, -8], "600 K": [494, 298, 115, 0], "900 K": [547, 350, 159, 14]}, "seebeck_coefficient_by_axis_microvolt_per_K": {"a": {"300 K": [463, 268, 103, 32], "600 K": [558, 361, 178, 61], "900 K": [619, 422, 232, 85]}, "c": {"300 K": [460, 265, 103, -14], "600 K": [552, 355, 170, -2], "900 K": [600, 402, 209, 36]}}, "conductivity_over_relaxation_time_1e18_per_ohm_m_s": {"300 K": [0.036, 0.36, 3.2, 19], "600 K": [0.031, 0.31, 2.9, 17], "900 K": [0.026, 0.26, 2.4, 16]}, "conductivity_over_relaxation_time_by_axis_1e18_per_ohm_m_s": {"a": {"300 K": [0.046, 0.45, 4.1, 24], "600 K": [0.039, 0.39, 3.6, 23], "900 K": [0.033, 0.33, 3.1, 21]}, "c": {"300 K": [0.018, 0.17, 1.5, 7.1], "600 K": [0.015, 0.15, 1.3, 6.0], "900 K": [0.012, 0.12, 1.1, 5.2]}}, "fermi_level_below_the_valence_band_top_eV": {"300 K": [-0.07, -0.01, 0.09, 0.32], "600 K": [-0.21, -0.09, 0.05, 0.31], "900 K": [-0.37, -0.19, 0.0, 0.29]}, "conductivity_mass_in_electron_masses": {"300 K": [0.78, 0.79, 0.87, 1.5], "600 K": [0.91, 0.91, 0.99, 1.6], "900 K": [1.1, 1.1, 1.2, 1.8]}, "seebeck_mass_in_electron_masses": {"300 K": [0.79, 0.79, 0.8, 0.88], "600 K": [0.82, 0.82, 0.84, 0.91], "900 K": [0.86, 0.86, 0.88, 0.92]}, "highest_power_factor_over_relaxation_time_1e10_W_per_m_K2_s": {"300 K": 3.6, "600 K": 9.2, "900 K": 14}, "doping_at_that_power_factor_per_cm3": {"300 K": 5e+19, "600 K": 2e+20, "900 K": 3e+20}, "seebeck_coefficient_at_that_power_factor_microvolt_per_K": {"300 K": 140, "600 K": 146, "900 K": 158}, "gap_of_these_bands_eV": 2.57}, "structure": {"cell": {"a": 6.116, "c": 7.067}, "sites": [["Ba", "1a", 0, 0, 0], ["Ba", "2d", "1/3", "2/3", 0.3766], ["Ca", "1b", 0, 0, 0.5], ["Sn", "2d", "1/3", "2/3", 0.8531], ["O", "6i", 0.1731, 0.8269, 0.6963]], "relaxed_in": "r²SCAN", "starting_structure": "a calculated one from the Alexandria database"}, "ground_state": {"method": "r²SCAN", "program": "dft", "energy_above_hull_meV_per_atom": 0, "magnetic_order": "none"}, "notes_on_the_results": {"notes": ["The bands are r²SCAN's, corrected by a fit to HSE06's own levels at 38 k-points. Near the edges the fit misses a point that is left out of it by about 1 meV, on average.", "The bands have a gap of 2.57 eV, against a gap of 2.16 eV in r²SCAN with spin–orbit coupling.", "Within 0.3 eV of their top, the valence bands have maxima at Γ (one valley)."]}, "run_times": {"this_property": ["r²SCAN+SOC single point with band energies, 5 runs (12 atoms, 4×4×4 k-mesh): from 6 s (bands at 6 k-points) to 43 s (bands at 82 k-points) on 16 vCPUs, summing to 88 s.", "Gaussian-process model of a hybrid's correction to the bands, 3 runs: 1 s each on 4 vCPUs (AMD EPYC), summing to 3 s.", "HSE06+SOC single point with band energies, 2 runs (12 atoms, 18 k-points, light settings): 1.8 min (bands at 18 k-points) and 1.8 min (bands at 14 k-points) on 16 vCPUs (AMD EPYC).", "BoltzTraP2, band interpolation and Boltzmann transport (12 atoms, 4 bands, 97 irreducible k-points): 4 s on 4 vCPUs (AMD EPYC).", "BoltzTraP2, band interpolation and search for valleys (12 atoms, 4 bands, 97 irreducible k-points): 3 s on 4 vCPUs (AMD EPYC).", "Together these used 82 vCPU-minutes."]}}